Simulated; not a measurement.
{"formula": "CuAlSe2", "space_group": "P-4m2", "property": "band gap under pressure", "method": {"name": "r²SCAN+rVV10, from cells of slightly less and more volume with the shape and atoms relaxed, at 0 K", "program": "dft", "known_error": "In our tests of r²SCAN on nine mostly stiff crystals without moments, the gap's dE/d ln V was on average 1.0 eV from the measured one and its dE/dP 7 meV per GPa, though a soft crystal's error per GPa can be many times that."}, "notes": ["Its molecules, chains or layers are only weakly bound to one another, so the modulus, and any slope per GPa, is rough.", "The remaining notes are on the crystal's structure and ground state.", "r²SCAN+rVV10 puts Cu's and Ag's filled d levels too high, so such a compound's gap is typically 0.6 to 1.1 eV too narrow, and can close."], "caution": "Some of these results are doubtful; see the notes after them.", "values": {"gap_slope_with_pressure_meV_per_GPa": -14.7, "gap_slope_with_log_volume_eV": 0.34, "least_direct_gap_slope_with_log_volume_eV": 0.34, "hydrostatic_bulk_modulus_GPa": 23.5}, "measured": ["Measured on CuAlSe2 (chalcopyrite, I-42d): bulk modulus 84 GPa."], "structure": {"cell": {"a": 3.868, "c": 5.691}, "sites": [["Cu", "1a", 0, 0, 0], ["Al", "1b", 0.5, 0.5, 0], ["Se", "2g", 0, 0.5, 0.2667]], "relaxed_in": "r²SCAN+rVV10", "starting_structure": "a calculated one from the Alexandria database"}, "ground_state": {"method": "r²SCAN+rVV10", "program": "dft", "energy_above_hull_meV_per_atom": 100, "band_gap_eV": 1.53, "magnetic_order": "none"}, "notes_on_the_results": {"notes": ["With 2% less and more volume (steps of 0.02 in ln V), and the shape and atoms relaxed, the pressure changes by +0.52 and −0.42 GPa, which is a bulk modulus of 23.5 GPa. Each 1% of volume changes a by 0.08% and c by 0.84%.", "The r²SCAN+rVV10 gap changes by −7 meV when squeezed and by +7 meV when stretched, so dE/d ln V is 0.34 eV and dE/dP is −14.7 meV per GPa.", "The gap stays direct, so the least direct gap has nearly the same slope.", "A slope of under 1 eV in the volume is within the method's error, so even its sign is unsure.", "The remaining notes are on the crystal's structure and ground state.", "The crystal lies 100 meV per atom above another structure of this formula, a measured one (COD 1542202) in space group I-42d."]}, "run_times": {"this_property": ["r²SCAN+rVV10 relaxation in a fixed cell, 5 runs (4 atoms, 490 k-points): from 12 s (1 step) to 24 s (3 steps) on 4 vCPUs (AMD EPYC), summing to 85 s.", "r²SCAN+rVV10 single point with band energies, 3 runs (4 atoms, 100 k-points, bands at 45 k-points): 7 to 8 s each on 4 vCPUs (AMD EPYC), summing to 23 s.", "Together these used 7.2 vCPU-minutes."]}}